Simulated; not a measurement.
{"formula": "Cs2NaFeCl6", "space_group": "Fm-3m", "property": "relaxed structure and ground state", "method": {"name": "r²SCANh", "program": "dft", "in_general": "The crystal is relaxed with density functional theory in a plane-wave PAW code, using r²SCANh, a hybrid of r²SCAN with a tenth of exact exchange, with spin. DFT starts from a learned potential's guess (PET-MAD or PET-OMat) where that lies near the starting structure, and from the starting structure too where the guess goes far. A few collinear magnetic orders are tried wherever a moment survives, and the relaxation keeps the starting symmetry unless such an order lowers it. All this is at 0 K, for perfectly ordered crystals, without zero-point energy, spin–orbit coupling, a Hubbard U or long-range dispersion forces. Here r²SCAN relaxes each crystal first and searches its magnetic orders. r²SCANh then relaxes it again on a coarser k-mesh, and its energy is corrected to the usual mesh by the change that r²SCAN shows between the two. That leaves an error of about 2 meV per atom in an insulator, and up to 20 in a metal. Where both functionals give a crystal no moments and a gap of over 0.15 eV, and r²SCAN shows that the coarser mesh displaces its structure, that is corrected in the same way."}, "values": {"volume_Å3_per_atom": 27.77, "density_g_per_cm3": 3.33, "formation_energy_eV_per_atom": -1.895, "band_gap_eV": 2.79, "least_direct_gap_eV": 2.79, "magnetic_order": "antiferromagnetic", "net_spin_moment_μB_per_formula_unit": 0.0, "largest_atomic_spin_moment_μB": 4.09}, "structure": {"cell": {"a": 10.357}, "sites": [["Cs", "8c", 0.25, 0.25, 0.25], ["Na", "4a", 0, 0, 0], ["Fe", "4b", 0.5, 0.5, 0.5], ["Cl", "24e", 0.2685, 0, 0]], "relaxed_in": "r²SCANh", "starting_structure": "a measured one from the Crystallography Open Database", "before_relaxation": {"space_group": "Fm-3m", "cell": {"a": 10.34}, "sites": [["Cs", "8c", 0.25, 0.25, 0.25], ["Na", "4a", 0, 0, 0], ["Fe", "4b", 0.5, 0.5, 0.5], ["Cl", "24e", 0.2696, 0, 0]]}}, "measured": ["Measured at 300 K: a = 10.340 Å (Wei et al., Journal of Materials Chemistry C, 2017; COD 7236989). The relaxed volume is 0.5% larger. In the measured cell, the relaxed fractional coordinates put every atom within 0.02 Å of its measured place."], "notes_on_the_results": {"notes": ["Relaxed Cs₂NaFeCl₆: space group Fm-3m, 10 atoms in the primitive cell, 27.77 Å³ per atom, 3.33 g/cm³", "Neighbours: Cs has 12 Cl at 3.67 Å [CsCl₁₂ cuboctahedron]. Na has 6 Cl at 2.78 Å [NaCl₆ octahedron]. Fe has 6 Cl at 2.40 Å [FeCl₆ octahedron]. Cl has 1 Fe at 2.40 Å, 1 Na at 2.78 Å and 4 Cs at 3.67 Å.", "Formation energy: −1.895 eV per atom, from bcc Cs (space group Im-3m), bcc Na (space group Im-3m), ferromagnetic bcc Fe (space group Im-3m) and Cl₂ molecules.", "Magnetism: antiferromagnetic, with no net moment. Spins are opposed in 2/3 of the Fe–Fe pairs at 7.32 Å and in none at 10.36 Å. The spins form alternating (100) layers, 5.2 Å apart. The moments within atomic spheres, whose radii are about 0.4 of each atom's shortest bond and so grow with it, are Fe ±4.09, Cl ±0.10 μB. r²SCAN searched the magnetic orders from four collinear starts, and its best with opposed spins was then relaxed in r²SCANh, as were parallel spins. In r²SCANh it lies 4.4 meV per Fe below them. In r²SCAN itself, the best order with opposed spins lies 6.0 meV per Fe below parallel spins.", "r²SCAN had relaxed the crystal to 27.83 Å³ per atom.", "Band gap (r²SCANh): 2.79 eV, direct. That is in the zone of the magnetic cell, which is twice as large as the crystal's primitive cell and folds its bands. On this structure r²SCAN's gap is 1.68 eV, and direct."]}, "run_times": {"this_calculation": ["r²SCAN single point, 11 runs: from 5 s (10 atoms, 3×3×3 k-mesh, light settings) to 18 s (10 atoms, 5×5×5 k-mesh, spin-polarised) on 4 vCPUs, summing to 1.8 min.", "r²SCAN single point, 2 runs (20 atoms, spin-polarised): 12 s (72 k-points) and 19 s (108 k-points) on 16 vCPUs (Intel Xeon).", "r²SCAN relaxation (10 atoms, 3×3×3 k-mesh, spin-polarised, 5 steps): 13 s on 4 vCPUs (Intel Xeon).", "r²SCANh single point, 2 runs (spin-polarised): 25 s (10 atoms, 32 k-points) and 44 s (20 atoms, 16 k-points) on 16 vCPUs (Intel Xeon).", "PBEsol+U single point, 2 runs (spin-polarised): 7 s (10 atoms, 2×2×2 k-mesh) and 13 s (20 atoms, 4 k-points) on 4 vCPUs (Intel Xeon).", "r²SCANh single point, 2 runs (spin-polarised): 1.7 min (10 atoms, 32 k-points) and 4.3 min (20 atoms, 16 k-points) on 16 vCPUs.", "r²SCANh relaxation, 2 runs (spin-polarised, 3 steps): 48 s (10 atoms, 32 k-points) and 96 s (20 atoms, 16 k-points) on 16 vCPUs.", "r²SCAN single point with band energies, 2 runs (20 atoms, 72 k-points, spin-polarised): 13 s (bands at 29 k-points) and 42 s (bands at 15 k-points) on 16 vCPUs.", "r²SCANh single point with band energies (20 atoms, 18 k-points, bands at 1 k-point, spin-polarised): 48 s on 16 vCPUs (Intel Xeon).", "Together these used 3.3 vCPU-hours."]}}